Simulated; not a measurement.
{"formula": "BiTa3(PO4)6", "space_group": "R3", "property": "spin–orbit splittings at the band edges", "method": {"name": "r²SCAN with spin–orbit coupling", "program": "dft", "known_error": "In our tests on 11 semiconductors with no atom heavier than tellurium, r²SCAN's split-off energies were typically 5% under the measured ones (in Carrier and Wei, arXiv:cond-mat/0403409), while its gaps are usually too narrow, and its spin splittings have had only one test against measurement (Sakano et al., arXiv:1205.3005)."}, "notes": ["The bands, and so the gap, were made self-consistent with spin–orbit coupling, with no atom moved.", "Coordinates of k are in the reciprocal axes of the conventional cell.", "The remaining notes are on the crystal's structure and ground state.", "With spin–orbit coupling a gap in r²SCAN is usually too narrow, so it needn't be nearer the real one than the gap without."], "values": {"r²SCAN_gap_without_the_coupling_eV": 3.63, "r²SCAN_gap_with_the_coupling_eV": 3.52, "valence_top_at": "Γ", "conduction_bottom_at": "near k = (0, 0, 1.25)", "valence_spin_splitting_meV": 0, "valence_spin_splitting_coefficient_α_eV_Å": "under 0.05", "conduction_spin_splitting_meV": 7, "conduction_spin_splitting_coefficient_α_eV_Å": 0.05}, "structure": {"cell": {"a": 8.741, "c": 22.483}, "sites": [["Bi", "3a", 0, 0, 0.0001], ["Ta", "3a", 0, 0, 0.2223], ["Ta", "3a", 0, 0, 0.5051], ["Ta", "3a", 0, 0, 0.7221], ["P", "9b", 0.0451, 0.6669, 0.7816], ["P", "9b", 0.0772, 0.3852, 0.2802], ["O", "9b", 0.0201, 0.1874, 0.2745], ["O", "9b", 0.0241, 0.82, 0.4611], ["O", "9b", 0.0597, 0.8491, 0.77], ["O", "9b", 0.0676, 0.834, 0.0629], ["O", "9b", 0.1586, 0.4093, 0.6146], ["O", "9b", 0.158, 0.6873, 0.8374], ["O", "9b", 0.1905, 0.4702, 0.2248], ["O", "9b", 0.1951, 0.4597, 0.3361]], "relaxed_in": "r²SCAN", "starting_structure": "a guess, made by putting other elements into another crystal's structure, and relaxing or resizing it with learned potentials"}, "ground_state": {"method": "r²SCAN", "program": "dft", "energy_above_hull_meV_per_atom": 0, "magnetic_order": "none"}, "notes_on_the_results": {"notes": ["Without the coupling, neither edge is a threefold level that lies clear of the other bands, so no split-off energy is given.", "Spins at the valence edge: the band's two branches lie within 1 meV of each other. Near Γ they have no splitting that is linear in k, or one with a coefficient under 0.05 eV Å. The fit gives about 0.005, which is too small to be resolved here.", "Spins at the conduction edge: the band's two branches lie 6.9 meV apart. The edge lies 0.070 Å⁻¹ from the zone-boundary point k = (0, 0, 1.5), where time reversal makes them meet, and 1.8 meV lower than the band there. Near that point they part by 2αk, with a linear coefficient α of 0.05 eV Å along [0 0 1] and under 0.05 across it. The spins mix Rashba's pattern with a radial one. Their component along any one axis makes up at most 37% of their squared length, with each direction of k weighted by its splitting squared. Rashba's pattern makes up 63% of the spins' squared length, with the same weights.", "The remaining notes are on the crystal's structure and ground state.", "Without spin–orbit coupling, a wide gap in r²SCAN of an oxide of Bi is typically within about 10% of the measured edge of absorption."]}, "run_times": {"this_property": ["r²SCAN+SOC single point with band energies (34 atoms, 25 k-points, with a search for the band edges over many further k-points): 95 s on 16 vCPUs (AMD EPYC)."]}}